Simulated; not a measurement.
{"formula": "BiPtF7", "space_group": "P2_1/c", "property": "elastic stiffness", "method": {"name": "r²SCAN, from the stresses under strains of about 1% with the atoms relaxed, at 0 K", "program": "dft", "known_error": "In our tests of r²SCAN on semiconductors and insulators without moments, the bulk modulus was typically 6% from the measured one (167 crystals), and the shear modulus 4%, mostly too high (57)."}, "notes": ["The constants are the independent ones, in Voigt's notation, with x along a and y in the plane of a and b.", "The first three moduli are a polycrystal's, as Hill's means of Reuss's and Voigt's bounds, and they give the sound speeds and the Debye temperature. The hydrostatic bulk modulus is a single crystal's, in the limit of zero pressure. The minimum conductivity is Cahill's estimate of what vibrations alone would carry in the same solid fully disordered, at high temperature, and isn't the crystal's.", "An elastically stable crystal can still have unstable vibrations.", "The values leave out spin–orbit coupling.", "The remaining notes are on the crystal's structure and ground state.", "Without spin–orbit coupling, the gap in r²SCAN of a compound of Pb, Bi or Po can be far wider than the real one, as it is in PbTe and Bi₂Te₃.", "With spin–orbit coupling a gap in r²SCAN is usually too narrow, so it needn't be nearer the real one than the gap without."], "caution": "Some of these results are doubtful; see the notes after them.", "structure": {"cell": {"a": 9.082, "b": 5.483, "c": 12.167, "beta": 118.34}, "sites": [["Bi", "4e", 0.1864, 0.2359, 0.262], ["Pt", "4e", 0.269, 0.7417, 0.0395], ["F", "4e", 0.0247, 0.7482, 0.9482], ["F", "4e", 0.0312, 0.6039, 0.7293], ["F", "4e", 0.2542, 0.5689, 0.1733], ["F", "4e", 0.2755, 0.0415, 0.1258], ["F", "4e", 0.2686, 0.0664, 0.4591], ["F", "4e", 0.2902, 0.5791, 0.4099], ["F", "4e", 0.4899, 0.2241, 0.3661]], "relaxed_in": "r²SCAN", "starting_structure": "a guess, made by putting other elements into another crystal's structure, and relaxing or resizing it with learned potentials"}, "values": {"bulk_modulus_GPa": 48.3, "shear_modulus_GPa": 24.4, "young_modulus_GPa": 62.6, "poisson_ratio": 0.28, "elastically_stable": true, "elastic_constants_GPa": {"C11": 82.5, "C12": 28.6, "C13": 46.2, "C22": 54.5, "C23": 41.5, "C33": 89.7, "C44": 43.0, "C55": 40.6, "C66": 27.8, "C15": 18.6, "C25": -13.4, "C35": -1.6, "C46": -18.0}, "density_g_per_cm3": 6.69, "hydrostatic_bulk_modulus_GPa": 45.5, "bulk_modulus_bounds_GPa": [45.5, 51.0], "shear_modulus_bounds_GPa": [19.1, 29.6], "universal_anisotropy_index": 2.9, "bulk_over_shear_modulus": 1.98, "young_moduli_along_x_y_z_GPa": [43.8, 27.8, 49.2], "linear_compressibilities_along_x_y_z_per_TPa": [5.63, 14.9, 1.38], "longitudinal_sound_speed_km_per_s": 3.48, "transverse_sound_speed_km_per_s": 1.91, "mean_sound_speed_km_per_s": 2.13, "debye_temperature_K": 258, "minimum_lattice_thermal_conductivity_W_per_m_K": 0.67}, "ground_state": {"method": "r²SCAN", "program": "dft", "energy_above_hull_meV_per_atom": 0, "magnetic_order": "none"}, "notes_on_the_results": {"notes": ["The crystal is so anisotropic that its polycrystal's shear modulus, and what follows from that, is only a rough guide.", "The remaining notes are on the crystal's structure and ground state.", "The ground state's band edges weren't searched for again with spin–orbit coupling, so its gap with that may be too wide."]}, "run_times": {"this_property": ["r²SCAN relaxation in a fixed cell for the elastic constants, 9 runs (36 atoms, 36 k-points): from 11 s (3 steps) to 77 s (6 steps) on 16 vCPUs, summing to 6.5 min."]}}